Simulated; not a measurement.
{"formula": "V5GeB2", "space_group": "I4/mcm", "property": "electric field gradients and quadrupole couplings", "method": {"name": "r²SCAN", "program": "dft", "known_error": "In our tests on 74 crystals, 83 quadrupole couplings of various elements lay typically 10% from the measured ones, and within 25% four times in five, though small ones can be far off."}, "notes": ["The gradients are for atoms at rest. Vzz is the tensor's principal value of largest size. A coupling is the size of eQVzz/h, for the isotope's tabulated quadrupole moment Q (Stone, IAEA, INDC(NDS)-0833, 2021). A site's number counts its element's sites in the structure's order."], "caution": "Some of these results are doubtful; see the notes after them.", "structure": {"cell": {"a": 5.788, "c": 10.811}, "sites": [["V", "4c", 0, 0, 0], ["V", "16l", 0.1684, 0.6684, 0.1347], ["Ge", "4a", 0, 0, 0.25], ["B", "8h", 0.3839, 0.8839, 0]], "relaxed_in": "r²SCAN", "starting_structure": "a calculated one, made by putting other elements into a structure from the Materials Project or the Crystallography Open Database and relaxing it with the learned potential PET-OMat"}, "values": {"sites": {"V1": {"Vzz_1e21_V_per_m2": 4.21, "asymmetry": 0.0, "isotope": "51V", "quadrupole_coupling_size_MHz": 5.29, "highest_NQR_line_MHz": 1.13}, "V2": {"Vzz_1e21_V_per_m2": -2.53, "asymmetry": 0.17, "isotope": "51V", "quadrupole_coupling_size_MHz": 3.17, "highest_NQR_line_MHz": 0.678}, "Ge": {"Vzz_1e21_V_per_m2": 3.05, "asymmetry": 0.0, "isotope": "73Ge", "quadrupole_coupling_size_MHz": 14.5, "highest_NQR_line_MHz": 2.41}, "B": {"Vzz_1e21_V_per_m2": 0.46, "asymmetry": 0.08, "Vzz_axis": "at right angles to c (towards a neighbouring B)", "isotope": "11B", "quadrupole_coupling_size_MHz": 0.454, "highest_NQR_line_MHz": 0.227}}}, "ground_state": {"method": "r²SCAN", "program": "dft", "energy_above_hull_meV_per_atom": 0, "magnetic_order": "none"}, "notes_on_the_results": {"notes": ["Among the atoms of B, Vzz lies along 2 different directions.", "By Löwdin's projections, B's p orbital along the axis of Vzz holds 0.87 electrons, and the two across it 0.99 each on average. These counts move charge from anions to cations, so they compare only between sites with like neighbours, and to about 0.03 electron. In our tests an imbalance of under 0.2 electron followed the gradient poorly.", "At V1, V2 and Ge, a coarser mesh of k-points may change the gradient by up to a quarter, or by 0.04 × 10²¹ V/m² where it is small."]}, "run_times": {"this_property": ["r²SCAN single point with electric field gradients (16 atoms, 1,024 k-points): 10 s on 16 vCPUs (Intel Xeon).", "r²SCAN single point with electric field gradients (16 atoms, 600 k-points): 24 s on 4 vCPUs (AMD EPYC).", "r²SCAN single point (16 atoms, 600 k-points): 30 s on 4 vCPUs (AMD EPYC).", "Together these used 6.3 vCPU-minutes."]}}